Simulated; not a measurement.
{"formula": "BaAgScSe3", "space_group": "P2_1/m", "property": "phonon spectrum", "method": {"name": "harmonic phonons by finite displacements in r²SCAN+rVV10", "program": "The DFT code for the forces and phonopy 4.13 for the interpolation, with our own scripts for the force constants and sums", "known_error": "In our tests of r²SCAN on insulators without moments, the highest optical frequency at Γ, without any longitudinal shift, was typically 1.3% from the measured one (91 crystals) and the entropy at 298 K 1.2% (62), with nine in ten within about 6 and 4%, but one soft polar mode was 30% too low."}, "notes": ["The force constants are from frozen waves at 8 distinct wavevectors, on a superlattice that is at least 8 Å across.", "The LO–TO splitting is from Born charges and ε∞ found by perturbation theory with r²SCAN.", "The optical frequencies at Γ are without the shift of the longitudinal modes.", "On a superlattice under 10 Å across the displacements may be off by 5% or more, since it has few of the long waves on which they rest.", "The sums over the modes are given whether or not the crystal survives to each temperature, and leave out anharmonicity and thermal expansion.", "An instability between the calculated wavevectors could be missed, as could a weak one to a uniform strain.", "The Debye temperature is that of a Debye spectrum with the same mean frequency, and can lie far from the usual one, which rests on the sound waves.", "The dispersion's lines are in the reciprocal axes of the conventional cell, and run from Γ up to the wave that doubles the primitive cell. A point with * is interpolated, which is least sure for the lowest branches, and can make a real mode imaginary. At ζ = 0 the longitudinal modes have their shift for that direction. On a superlattice under 10 Å across, a low mode with * can be off by half or more, as one was in our test of HfVGe.", "Wavevectors q are in the reciprocal axes of the conventional cell.", "The remaining notes are on the crystal's structure and ground state.", "r²SCAN+rVV10 puts Cu's and Ag's filled d levels too high, so such a compound's gap is typically 0.6 to 1.1 eV too narrow, and can close."], "structure": {"cell": {"a": 8.223, "b": 4.133, "c": 9.457, "beta": 107.6}, "sites": [["Ag", "2e", 0.0871, 0.25, 0.0933], ["Ba", "2e", 0.2249, 0.25, 0.7607], ["Sc", "2e", 0.6813, 0.25, 0.6533], ["Se", "2e", 0.1038, 0.25, 0.3732], ["Se", "2e", 0.544, 0.25, 0.3568], ["Se", "2e", 0.7278, 0.25, 0.9533]], "relaxed_in": "r²SCAN+rVV10", "starting_structure": "a calculated one from the Alexandria database"}, "values": {"has_imaginary_modes": false, "highest_frequency_cm-1": 276, "optical_frequencies_at_gamma_cm-1": [43, 49, 56, 61, 64, 76, 82, 85, 92, 96, 101, 101, 116, 117, 124, 131, 131, 131, 132, 136, 150, 150, 157, 164, 166, 166, 172, 174, 183, 216, 217, 245, 251], "highest_longitudinal_frequency_at_gamma_cm-1": 276, "frequencies_at_zone_boundary_cm-1": {"q = (1/2, 0, 1/2)": [19, 41, 48, 51, 61, 64, 65, 67, 74, 76, 82, 94, 96, 97, 103, 106, 116, 129, 129, 133, 133, 135, 135, 147, 150, 157, 162, 164, 166, 171, 179, 189, 211, 223, 254, 272], "q = (0, 0, 1/2)": [27, 34, 37, 42, 53, 58, 61, 65, 73, 80, 81, 84, 99, 100, 102, 113, 114, 124, 128, 130, 133, 137, 145, 148, 150, 158, 165, 166, 168, 171, 174, 185, 227, 236, 249, 266], "q = (1/2, 0, 0)": [36, 39, 41, 46, 57, 64, 68, 69, 71, 76, 86, 87, 93, 94, 103, 108, 114, 126, 129, 130, 132, 137, 146, 151, 152, 157, 164, 166, 166, 172, 178, 183, 214, 243, 248, 262], "q = (0, 1/2, 0)": [45, 45, 59, 59, 62, 62, 76, 76, 90, 90, 95, 95, 106, 106, 117, 117, 125, 125, 136, 136, 149, 149, 157, 157, 159, 159, 169, 169, 171, 171, 182, 182, 206, 206, 238, 238], "q = (0, 1/2, 1/2)": [46, 46, 56, 56, 64, 64, 77, 77, 89, 89, 92, 92, 111, 111, 117, 117, 125, 125, 134, 134, 152, 152, 156, 156, 158, 158, 167, 167, 172, 172, 181, 181, 204, 204, 243, 243], "q = (1/2, 1/2, 0)": [48, 48, 59, 59, 61, 61, 81, 81, 86, 86, 104, 104, 106, 106, 118, 118, 126, 126, 141, 141, 144, 144, 155, 155, 157, 157, 166, 166, 173, 173, 181, 181, 202, 202, 238, 238], "q = (1/2, 1/2, 1/2)": [48, 48, 54, 54, 65, 65, 81, 81, 87, 87, 93, 93, 114, 114, 119, 119, 130, 130, 131, 131, 148, 148, 157, 157, 158, 158, 167, 167, 171, 171, 181, 181, 205, 205, 237, 237]}, "dispersion_cm-1": {"(ζ, 0, 0)": {"ζ = 0": [0, 0, 0, 44, 49, 56, 61, 64, 77, 82, 85, 94, 96, 101, 101, 117, 124, 127, 131, 131, 132, 136, 140, 149, 155, 157, 166, 166, 167, 172, 175, 183, 216, 239, 245, 261], "ζ = 1/4*": [22, 27, 28, 46, 56, 56, 64, 66, 73, 83, 84, 90, 93, 97, 102, 114, 120, 127, 129, 130, 135, 135, 144, 151, 154, 157, 164, 165, 166, 172, 176, 184, 215, 241, 247, 262], "ζ = 1/2": [36, 39, 41, 46, 57, 64, 68, 69, 71, 76, 86, 87, 93, 94, 103, 108, 114, 126, 129, 130, 132, 137, 146, 151, 152, 157, 164, 166, 166, 172, 178, 183, 214, 243, 248, 262]}, "(0, ζ, 0)": {"ζ = 0": [0, 0, 0, 43, 49, 56, 61, 64, 76, 82, 85, 92, 97, 101, 101, 116, 117, 126, 131, 131, 131, 136, 136, 149, 151, 157, 164, 166, 172, 174, 183, 216, 217, 245, 246, 251], "ζ = 1/4*": [40, 42, 49, 57, 57, 61, 72, 76, 78, 88, 92, 94, 99, 108, 109, 114, 118, 123, 131, 135, 138, 145, 149, 152, 156, 157, 161, 166, 176, 178, 186, 200, 209, 223, 234, 249], "ζ = 1/2": [45, 45, 59, 59, 62, 62, 76, 76, 90, 90, 95, 95, 106, 106, 117, 117, 125, 125, 136, 136, 149, 149, 157, 157, 159, 159, 169, 169, 171, 171, 182, 182, 206, 206, 238, 238]}, "(0, 0, ζ)": {"ζ = 0": [0, 0, 0, 44, 49, 56, 61, 64, 77, 82, 85, 96, 97, 101, 101, 116, 117, 124, 131, 131, 132, 136, 138, 149, 157, 157, 166, 166, 169, 172, 176, 183, 216, 237, 245, 275], "ζ = 1/4*": [18, 21, 35, 39, 51, 52, 62, 64, 75, 80, 83, 95, 97, 101, 101, 114, 116, 124, 130, 130, 133, 138, 140, 149, 154, 157, 165, 166, 169, 171, 175, 184, 222, 237, 247, 271], "ζ = 1/2": [27, 34, 37, 42, 53, 58, 61, 65, 73, 80, 81, 84, 99, 100, 102, 113, 114, 124, 128, 130, 133, 137, 145, 148, 150, 158, 165, 166, 168, 171, 174, 185, 227, 236, 249, 266]}}, "density_of_states": {"bin_width_cm-1": 20, "percent_of_modes": [0, 2, 11, 10, 12, 10, 13, 13, 12, 5, 4, 3, 3, 0]}, "mean_frequency_cm-1": 128, "mean_frequency_by_element_cm-1": {"Ag": 91, "Ba": 85, "Sc": 187, "Se": 135}, "debye_temperature_of_the_mean_frequency_K": 245, "widest_gap_cm-1": 0, "zero_point_energy_meV_per_atom": 23.8, "vibrational_free_energy_meV_per_atom": {"50 K": 23, "100 K": 17, "200 K": -8, "298 K": -44, "600 K": -200, "1000 K": -466}, "vibrational_entropy_J_per_K_mol_atoms": {"50 K": 5.9, "100 K": 16.1, "200 K": 30.8, "298 K": 40.2, "600 K": 57.3, "1000 K": 70.0}, "isochoric_heat_capacity_J_per_K_mol_atoms": {"50 K": 10.4, "100 K": 18.6, "200 K": 23.0, "298 K": 24.0, "600 K": 24.7, "1000 K": 24.9}, "isochoric_specific_heat_at_298_K_J_per_g_K": 0.274, "mean_on_site_force_constant_N_per_m": {"Ag": 67, "Ba": 67, "Sc": 101, "Se": 93}, "rms_displacement_along_one_axis_at_298_K_Å": {"Ag": 0.131, "Ba": 0.107, "Sc": 0.097, "Se": 0.098}, "rms_displacement_along_one_axis_at_0_K_Å": {"Ag": 0.047, "Ba": 0.041, "Sc": 0.049, "Se": 0.043}, "rms_displacement_by_axis_at_298_K_Å": {"Ag": {"a": 0.151, "b": 0.124, "c": 0.115}, "Ba": {"a": 0.11, "b": 0.089, "c": 0.11}, "Sc": {"a": 0.098, "b": 0.094, "c": 0.098}, "Se": {"a": 0.105, "b": 0.093, "c": 0.096}}}, "ground_state": {"method": "r²SCAN+rVV10", "program": "dft", "energy_above_hull_meV_per_atom": 0, "magnetic_order": "none"}, "notes_on_the_results": {"notes": ["The zone's boundary is listed only where a wave doubles the cell. The softest mode there has 49% of its kinetic energy on Se, 31% on Ag and 11% on Ba.", "The spectrum has no gap wider than 6 cm⁻¹."]}, "run_times": {"this_property": ["r²SCAN+rVV10 single point, 97 runs: from 14 s (12 atoms, 192 k-points) to 2.8 min (24 atoms, 96 k-points) on 16 vCPUs, summing to 88 min.", "r²SCAN DFPT permittivity and Born charges with their ground state (12 atoms, 80 k-points, further k-points of its own for the field's response): 78 s on 16 vCPUs (AMD EPYC).", "phonopy, phonon spectrum and thermal properties from given force constants (12 atoms): 5 s on 4 vCPUs (Intel Xeon).", "phonopy, phonon density of states from given force constants (12 atoms): 2 s on 4 vCPUs (Intel Xeon).", "phonopy, phonon dispersion from given force constants (12 atoms): 1 s on 4 vCPUs (Intel Xeon).", "Together these used 24 vCPU-hours."]}}